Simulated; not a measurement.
{"formula": "CoTi2O2(PO4)2", "space_group": "P2_1/c", "property": "infrared spectrum", "method": {"name": "r²SCAN+U (U = 2.3 eV on Co and 1.4 eV on Ti), from the harmonic vibrations at Γ and the Born charges, with those charges from Berry phases, and with the electronic permittivity in HSE06", "program": "dft", "known_error": "In our tests of r²SCAN on 200 measured infrared and Raman lines of 41 crystals, half of the frequencies were within 1.6% and nine in ten within 7%, soft ones worst, but no intensity was compared with a measurement; none of those tests was on a magnet."}, "notes": ["By symmetry, the optical modes are 21Ag + 21Bg, seen in Raman spectra alone; and 23Au + 22Bu, seen in infrared spectra alone.", "Only a few kinds of bond are examined in naming a mode's motion, so it may also stretch others.", "The lines are at their harmonic, transverse frequencies. Stability away from Γ wasn't calculated. Intensities are areas, averaged over directions and for a mole of the formula as it's written. A relative one has the largest as 100, and is null where symmetry forbids the line. Brackets give the direction of the field that is absorbed. Only the main shares of the kinetic energy are given.", "The remaining notes are on the crystal's structure and ground state.", "In our tests on oxides, the gap in r²SCAN with a U missed measured ones by 0.5 eV on average, and was about as often too wide as too narrow.", "r²SCAN+U can choose the wrong magnetic order, or give one to a crystal that really has none."], "caution": "Some of these results are doubtful; see the notes after them.", "values": {"infrared_active_lines": 45, "strongest_line_cm-1": 654, "its_intensity_km_per_mol": 3652, "total_intensity_km_per_mol": 20228, "highest_polar_longitudinal_frequency_cm-1": 1227, "lines": [{"frequency_cm-1": 104, "symmetry": "Bg", "relative_intensity": null, "raman_active": true, "kinetic_energy": "O 91%", "motion": "turns PO₄ groups"}, {"frequency_cm-1": 114, "symmetry": "Au (∥ b)", "relative_intensity": 0, "raman_active": false, "kinetic_energy": "Co 50%, O 38%"}, {"frequency_cm-1": 129, "symmetry": "Ag", "relative_intensity": null, "raman_active": true, "kinetic_energy": "O 71%, Ti 24%"}, {"frequency_cm-1": 133, "symmetry": "Au (∥ b)", "relative_intensity": 0, "raman_active": false, "kinetic_energy": "Co 43%, O 42%"}, {"frequency_cm-1": 145, "symmetry": "Bu (⊥ b)", "relative_intensity": 0, "raman_active": false, "kinetic_energy": "O 50%, Ti 28%, Co 19%"}, {"frequency_cm-1": 149, "symmetry": "Ag", "relative_intensity": null, "raman_active": true, "kinetic_energy": "O 71%, P 20%", "motion": "shifts PO₄ groups"}, {"frequency_cm-1": 151, "symmetry": "Au (∥ b)", "relative_intensity": 0, "raman_active": false, "kinetic_energy": "O 50%, Co 27%"}, {"frequency_cm-1": 153, "symmetry": "Bg", "relative_intensity": null, "raman_active": true, "kinetic_energy": "O 67%, Ti 19%"}, {"frequency_cm-1": 155, "symmetry": "Ag", "relative_intensity": null, "raman_active": true, "kinetic_energy": "O 51%, Ti 40%"}, {"frequency_cm-1": 168, "symmetry": "Bu (⊥ b)", "relative_intensity": 2, "raman_active": false, "kinetic_energy": "Co 52%, O 40%"}, {"frequency_cm-1": 168, "symmetry": "Bg", "relative_intensity": null, "raman_active": true, "kinetic_energy": "O 78%, Ti 16%"}, {"frequency_cm-1": 183, "symmetry": "Ag", "relative_intensity": null, "raman_active": true, "kinetic_energy": "Ti 47%, O 44%"}, {"frequency_cm-1": 185, "symmetry": "Bu (⊥ b)", "relative_intensity": 4, "raman_active": false, "kinetic_energy": "Co 75%, O 16%"}, {"frequency_cm-1": 200, "symmetry": "Bg", "relative_intensity": null, "raman_active": true, "kinetic_energy": "O 63%, Ti 22%, P 15%"}, {"frequency_cm-1": 201, "symmetry": "Au (∥ b)", "relative_intensity": 0, "raman_active": false, "kinetic_energy": "O 48%, Co 47%"}, {"frequency_cm-1": 205, "symmetry": "Ag", "relative_intensity": null, "raman_active": true, "kinetic_energy": "O 78%, P 18%", "motion": "shifts PO₄ groups"}, {"frequency_cm-1": 216, "symmetry": "Bu (⊥ b)", "relative_intensity": 6, "raman_active": false, "kinetic_energy": "O 67%, Co 18%"}, {"frequency_cm-1": 222, "symmetry": "Bu (⊥ b)", "relative_intensity": 7, "raman_active": false, "kinetic_energy": "O 52%, Co 22%, Ti 22%"}, {"frequency_cm-1": 222, "symmetry": "Bg", "relative_intensity": null, "raman_active": true, "kinetic_energy": "O 74%, Ti 18%", "motion": "turns PO₄ groups"}, {"frequency_cm-1": 223, "symmetry": "Au (∥ b)", "relative_intensity": 0, "raman_active": false, "kinetic_energy": "O 42%, Co 38%"}, {"frequency_cm-1": 224, "symmetry": "Au (∥ b)", "relative_intensity": 0, "raman_active": false, "kinetic_energy": "O 83%", "motion": "turns PO₄ groups"}, {"frequency_cm-1": 242, "symmetry": "Ag", "relative_intensity": null, "raman_active": true, "kinetic_energy": "Ti 49%, O 48%"}, {"frequency_cm-1": 243, "symmetry": "Au (∥ b)", "relative_intensity": 3, "raman_active": false, "kinetic_energy": "O 58%, Ti 22%, Co 17%"}, {"frequency_cm-1": 265, "symmetry": "Bu (⊥ b)", "relative_intensity": 1, "raman_active": false, "kinetic_energy": "O 50%, Ti 32%"}, {"frequency_cm-1": 274, "symmetry": "Bg", "relative_intensity": null, "raman_active": true, "kinetic_energy": "O 74%, P 17%"}, {"frequency_cm-1": 274, "symmetry": "Ag", "relative_intensity": null, "raman_active": true, "kinetic_energy": "O 82%, Ti 17%"}, {"frequency_cm-1": 285, "symmetry": "Bu (⊥ b)", "relative_intensity": 1, "raman_active": false, "kinetic_energy": "O 48%, Co 39%"}, {"frequency_cm-1": 293, "symmetry": "Bu (⊥ b)", "relative_intensity": 5, "raman_active": false, "kinetic_energy": "O 72%, Ti 18%"}, {"frequency_cm-1": 297, "symmetry": "Bg", "relative_intensity": null, "raman_active": true, "kinetic_energy": "O 61%, Ti 34%"}, {"frequency_cm-1": 303, "symmetry": "Au (∥ b)", "relative_intensity": 0, "raman_active": false, "kinetic_energy": "O 67%, Co 19%"}, {"frequency_cm-1": 310, "symmetry": "Ag", "relative_intensity": null, "raman_active": true, "kinetic_energy": "O 67%, P 20%"}, {"frequency_cm-1": 313, "symmetry": "Au (∥ b)", "relative_intensity": 4, "raman_active": false, "kinetic_energy": "O 61%, Ti 28%"}, {"frequency_cm-1": 323, "symmetry": "Bu (⊥ b)", "relative_intensity": 6, "raman_active": false, "kinetic_energy": "O 66%, Ti 24%"}, {"frequency_cm-1": 325, "symmetry": "Bg", "relative_intensity": null, "raman_active": true, "kinetic_energy": "O 68%, Ti 22%"}, {"frequency_cm-1": 329, "symmetry": "Bu (⊥ b)", "relative_intensity": 20, "raman_active": false, "kinetic_energy": "O 65%, Ti 23%"}, {"frequency_cm-1": 337, "symmetry": "Ag", "relative_intensity": null, "raman_active": true, "kinetic_energy": "O 83%"}, {"frequency_cm-1": 340, "symmetry": "Bg", "relative_intensity": null, "raman_active": true, "kinetic_energy": "O 67%, Ti 31%"}, {"frequency_cm-1": 342, "symmetry": "Au (∥ b)", "relative_intensity": 3, "raman_active": false, "kinetic_energy": "O 74%, Ti 17%"}, {"frequency_cm-1": 356, "symmetry": "Ag", "relative_intensity": null, "raman_active": true, "kinetic_energy": "O 85%"}, {"frequency_cm-1": 359, "symmetry": "Bu (⊥ b)", "relative_intensity": 48, "raman_active": false, "kinetic_energy": "O 65%, Ti 32%"}, {"frequency_cm-1": 368, "symmetry": "Bu (⊥ b)", "relative_intensity": 2, "raman_active": false, "kinetic_energy": "O 91%"}, {"frequency_cm-1": 371, "symmetry": "Au (∥ b)", "relative_intensity": 4, "raman_active": false, "kinetic_energy": "O 65%, Ti 30%"}, {"frequency_cm-1": 379, "symmetry": "Ag", "relative_intensity": null, "raman_active": true, "kinetic_energy": "O 68%, Ti 29%"}, {"frequency_cm-1": 388, "symmetry": "Au (∥ b)", "relative_intensity": 16, "raman_active": false, "kinetic_energy": "O 79%"}, {"frequency_cm-1": 388, "symmetry": "Bg", "relative_intensity": null, "raman_active": true, "kinetic_energy": "O 87%"}, {"frequency_cm-1": 388, "symmetry": "Bu (⊥ b)", "relative_intensity": 4, "raman_active": false, "kinetic_energy": "O 89%", "motion": "bends PO₄ groups"}, {"frequency_cm-1": 396, "symmetry": "Ag", "relative_intensity": null, "raman_active": true, "kinetic_energy": "O 95%", "motion": "bends PO₄ groups"}, {"frequency_cm-1": 402, "symmetry": "Bg", "relative_intensity": null, "raman_active": true, "kinetic_energy": "O 70%, Ti 25%"}, {"frequency_cm-1": 405, "symmetry": "Au (∥ b)", "relative_intensity": 17, "raman_active": false, "kinetic_energy": "Ti 49%, O 41%"}, {"frequency_cm-1": 423, "symmetry": "Bg", "relative_intensity": null, "raman_active": true, "kinetic_energy": "O 62%, Ti 37%"}, {"frequency_cm-1": 436, "symmetry": "Au (∥ b)", "relative_intensity": 5, "raman_active": false, "kinetic_energy": "O 70%, Ti 25%"}, {"frequency_cm-1": 445, "symmetry": "Ag", "relative_intensity": null, "raman_active": true, "kinetic_energy": "O 94%", "motion": "bends PO₄ groups"}, {"frequency_cm-1": 469, "symmetry": "Au (∥ b)", "relative_intensity": 3, "raman_active": false, "kinetic_energy": "O 86%", "motion": "bends PO₄ groups"}, {"frequency_cm-1": 482, "symmetry": "Bg", "relative_intensity": null, "raman_active": true, "kinetic_energy": "O 75%, Ti 16%", "motion": "bends PO₄ groups"}, {"frequency_cm-1": 489, "symmetry": "Bu (⊥ b)", "relative_intensity": 10, "raman_active": false, "kinetic_energy": "O 84%", "motion": "bends PO₄ groups"}, {"frequency_cm-1": 541, "symmetry": "Au (∥ b)", "relative_intensity": 3, "raman_active": false, "kinetic_energy": "O 66%, P 32%", "motion": "bends PO₄ groups"}, {"frequency_cm-1": 567, "symmetry": "Bu (⊥ b)", "relative_intensity": 7, "raman_active": false, "kinetic_energy": "O 67%, P 24%", "motion": "bends PO₄ groups"}, {"frequency_cm-1": 572, "symmetry": "Bg", "relative_intensity": null, "raman_active": true, "kinetic_energy": "O 69%, P 31%", "motion": "bends PO₄ groups"}, {"frequency_cm-1": 576, "symmetry": "Ag", "relative_intensity": null, "raman_active": true, "kinetic_energy": "O 73%, P 22%", "motion": "bends PO₄ groups"}, {"frequency_cm-1": 604, "symmetry": "Bu (⊥ b)", "relative_intensity": 5, "raman_active": false, "kinetic_energy": "O 55%, P 36%", "motion": "bends PO₄ groups"}, {"frequency_cm-1": 611, "symmetry": "Ag", "relative_intensity": null, "raman_active": true, "kinetic_energy": "O 63%, P 27%", "motion": "bends PO₄ groups"}, {"frequency_cm-1": 617, "symmetry": "Au (∥ b)", "relative_intensity": 0, "raman_active": false, "kinetic_energy": "O 67%, P 27%", "motion": "bends PO₄ groups"}, {"frequency_cm-1": 620, "symmetry": "Bg", "relative_intensity": null, "raman_active": true, "kinetic_energy": "O 72%, P 25%", "motion": "bends PO₄ groups"}, {"frequency_cm-1": 624, "symmetry": "Ag", "relative_intensity": null, "raman_active": true, "kinetic_energy": "O 61%, P 27%", "motion": "bends PO₄ groups"}, {"frequency_cm-1": 625, "symmetry": "Bu (⊥ b)", "relative_intensity": 2, "raman_active": false, "kinetic_energy": "O 65%, P 24%", "motion": "bends PO₄ groups"}, {"frequency_cm-1": 632, "symmetry": "Au (∥ b)", "relative_intensity": 0, "raman_active": false, "kinetic_energy": "O 60%, P 30%", "motion": "bends PO₄ groups"}, {"frequency_cm-1": 636, "symmetry": "Bg", "relative_intensity": null, "raman_active": true, "kinetic_energy": "O 60%, P 29%", "motion": "bends PO₄ groups"}, {"frequency_cm-1": 654, "symmetry": "Bu (⊥ b)", "relative_intensity": 100, "raman_active": false, "kinetic_energy": "O 85%", "motion": "stretches Ti–O"}, {"frequency_cm-1": 658, "symmetry": "Ag", "relative_intensity": null, "raman_active": true, "kinetic_energy": "O 83%", "motion": "stretches Ti–O"}, {"frequency_cm-1": 812, "symmetry": "Bg", "relative_intensity": null, "raman_active": true, "kinetic_energy": "O 72%, Ti 22%", "motion": "stretches Ti–O"}, {"frequency_cm-1": 813, "symmetry": "Au (∥ b)", "relative_intensity": 3, "raman_active": false, "kinetic_energy": "O 74%, Ti 22%", "motion": "stretches Ti–O"}, {"frequency_cm-1": 978, "symmetry": "Ag", "relative_intensity": null, "raman_active": true, "kinetic_energy": "O 61%, P 39%", "motion": "stretches P–O antisymmetrically"}, {"frequency_cm-1": 988, "symmetry": "Bg", "relative_intensity": null, "raman_active": true, "kinetic_energy": "O 68%, P 31%", "motion": "stretches P–O antisymmetrically"}, {"frequency_cm-1": 990, "symmetry": "Bu (⊥ b)", "relative_intensity": 54, "raman_active": false, "kinetic_energy": "O 63%, P 36%", "motion": "stretches P–O antisymmetrically"}, {"frequency_cm-1": 994, "symmetry": "Au (∥ b)", "relative_intensity": 12, "raman_active": false, "kinetic_energy": "O 62%, P 37%", "motion": "stretches P–O antisymmetrically"}, {"frequency_cm-1": 1006, "symmetry": "Au (∥ b)", "relative_intensity": 76, "raman_active": false, "kinetic_energy": "O 63%, P 36%", "motion": "stretches P–O antisymmetrically"}, {"frequency_cm-1": 1007, "symmetry": "Ag", "relative_intensity": null, "raman_active": true, "kinetic_energy": "O 64%, P 36%", "motion": "stretches P–O antisymmetrically"}, {"frequency_cm-1": 1023, "symmetry": "Bu (⊥ b)", "relative_intensity": 71, "raman_active": false, "kinetic_energy": "O 64%, P 35%", "motion": "stretches P–O antisymmetrically"}, {"frequency_cm-1": 1038, "symmetry": "Bg", "relative_intensity": null, "raman_active": true, "kinetic_energy": "O 77%, P 22%", "motion": "stretches P–O"}, {"frequency_cm-1": 1039, "symmetry": "Au (∥ b)", "relative_intensity": 6, "raman_active": false, "kinetic_energy": "O 90%", "motion": "stretches P–O"}, {"frequency_cm-1": 1039, "symmetry": "Ag", "relative_intensity": null, "raman_active": true, "kinetic_energy": "O 72%, P 27%", "motion": "stretches P–O"}, {"frequency_cm-1": 1047, "symmetry": "Bu (⊥ b)", "relative_intensity": 25, "raman_active": false, "kinetic_energy": "O 93%", "motion": "stretches P–O"}, {"frequency_cm-1": 1067, "symmetry": "Bg", "relative_intensity": null, "raman_active": true, "kinetic_energy": "O 75%, P 24%", "motion": "stretches P–O"}, {"frequency_cm-1": 1071, "symmetry": "Ag", "relative_intensity": null, "raman_active": true, "kinetic_energy": "O 86%", "motion": "stretches P–O"}, {"frequency_cm-1": 1122, "symmetry": "Bg", "relative_intensity": null, "raman_active": true, "kinetic_energy": "O 68%, P 31%", "motion": "stretches P–O antisymmetrically"}, {"frequency_cm-1": 1126, "symmetry": "Au (∥ b)", "relative_intensity": 0, "raman_active": false, "kinetic_energy": "O 71%, P 29%", "motion": "stretches P–O antisymmetrically"}, {"frequency_cm-1": 1144, "symmetry": "Bu (⊥ b)", "relative_intensity": 15, "raman_active": false, "kinetic_energy": "O 66%, P 34%", "motion": "stretches P–O antisymmetrically"}]}, "structure": {"cell": {"a": 7.364, "b": 7.393, "c": 7.298, "beta": 119.11}, "sites": [["Co", "2a", 0, 0, 0], ["Ti", "4e", 0.267, 0.2231, 0.791], ["P", "4e", 0.2463, 0.6239, 0.9963], ["O", "4e", 0.0574, 0.7495, 0.4081], ["O", "4e", 0.2235, 0.0027, 0.3182], ["O", "4e", 0.2327, 0.1629, 1.0039], ["O", "4e", 0.2576, 0.5111, 0.1775], ["O", "4e", 0.4411, 0.7401, 0.0746]], "relaxed_in": "r²SCAN+U (U = 2.3 eV on Co and 1.4 eV on Ti)", "starting_structure": "a calculated one from the Materials Project"}, "ground_state": {"method": "r²SCAN+U", "program": "dft", "energy_above_hull_meV_per_atom": 0, "magnetic_order": "ferromagnetic", "kind_of_order_is_decided_in_this_method": false}, "notes_on_the_results": {"notes": ["The field's k-mesh was a little too coarse. So HSE06's response is corrected by half of the change that PBEsol+U shows from that mesh to a converged one, since HSE06's electronic permittivity changed by about that share in our tests. Uncorrected, the mean electronic permittivity is 3.62. In our tests HSE06's electronic permittivity was 5% below the measured one in MnO, and 7 to 25% below PBEsol+U's in four oxides.", "The Born charges, as means over directions and each element's atoms, are 2.32 for Co, 5.24 for Ti, 4.59 for P and −2.20 for O. A line's dipole needn't follow from the mean Born charges, since their principal values run from 4.02 to 6.52 for Ti and from −4.85 to −0.92 for O.", "The remaining notes are on the crystal's structure and ground state.", "The magnetic order is undecided, since the lowest states are too close to rank with confidence."]}, "run_times": {"this_property": ["r²SCAN+U finite-difference Γ-point phonons with their ground state (30 atoms, 36 k-points, spin-polarised): 57 min on 16 vCPUs (AMD EPYC).", "r²SCAN+U single point with Berry-phase polarisation, 46 runs (30 atoms, 36 k-points, spin-polarised): 76 s to 3.2 min each on 16 vCPUs (AMD EPYC), summing to 1.9 h.", "HSE06 single point (30 atoms, 8 k-points, spin-polarised): 6.0 min on 16 vCPUs (AMD EPYC).", "HSE06 DFPT permittivity and Born charges with their ground state (30 atoms, 8 k-points, spin-polarised): 30 min on 16 vCPUs (AMD EPYC).", "PBEsol+U single point, 2 runs (30 atoms, 36 k-points, spin-polarised): 36 to 38 s each on 4 vCPUs (AMD EPYC).", "PBEsol+U single point (30 atoms, 5×5×5 k-mesh, spin-polarised): 24 s on 16 vCPUs (AMD EPYC).", "PBEsol+U search for the lowest filling of the orbitals (30 atoms, 8 k-points, spin-polarised, light settings): 5.4 min on 4 vCPUs (AMD EPYC).", "PBEsol+U single point with band energies, 2 runs (30 atoms, 5×5×5 k-mesh, spin-polarised): 29 s (bands at 21 k-points) and 46 s (bands at 75 k-points) on 16 vCPUs (AMD EPYC).", "PBEsol+U DFPT permittivity and Born charges with their ground state, 2 runs (30 atoms, spin-polarised): 2.1 min (8 k-points) and 5.2 min (48 k-points, 4×4×4 k-mesh for the field's response in a reduced basis) on 16 vCPUs (AMD EPYC).", "Together these used 58 vCPU-hours."]}}